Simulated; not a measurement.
{"formula": "Cd2Ge2As3P", "space_group": "C2", "property": "point defect", "of": {"defect": "interstitial H"}, "method": {"name": "r²SCAN+rVV10 supercell at one k-point, searched from several starting structures in PBEsol, corrected for its size, and set against HSE06's band edges", "program": "VASP 6.6.1, with our DFT code for the band edges and the permittivity, and pydefect 0.10.1 for the correction", "known_error": "Hydrogen's levels were 0.07 eV from measured ones on average in eight semiconductors; formation energies were 0.5 eV off for Schottky and Frenkel pairs, nearly all in halides, and a like calculation of neutral oxygen vacancies was 0.8 eV off."}, "notes": ["Charges from +1 to −1 were calculated, in a supercell of 48 atoms whose images lie 10.9 Å apart. There, at one mean-value k-point, away from Γ, VASP relaxed eleven defect structures with PBEsol, and then, with r²SCAN+rVV10, the best at each charge that the defect held. A relaxation stops, often at its first step in the second functional, once it is predicted to gain under 4 meV more in the first or 8 meV in the second, and that gain is counted. One that runs out of steps may have up to 50 meV left. The size correction (after Kumagai and Oba) uses a static permittivity of 13.7 to 14.2 by axis, from our DFT code's perturbation theory with r²SCAN. That functional gives this crystal a direct gap of only 0.45 eV, so the permittivity is a rough one, from a coarse k-mesh that avoids the points of high symmetry.", "H₂ is taken as no richer than at 1000 K and 1 bar, and all else is at 0 K.", "Only its likeliest places were calculated, so a lower one may have been missed. Only the nearest neighbours are listed, so longer bonds may be left out."], "caution": "The crystal's structure or ground state is in some doubt; see the notes after the results.", "structure": {"cell": {"a": 12.538, "b": 5.921, "c": 5.879, "beta": 117.47}, "sites": [["Cd", "4c", 0.1205, 0, 0.8608], ["Ge", "4c", 0.1236, 0.5125, 0.3781], ["As", "2a", 0, 0.2878, 0], ["As", "4c", 0.2505, 0.2608, 0.7244], ["P", "2b", 0, 0.7225, 0.5]], "relaxed_in": "r²SCAN+rVV10", "starting_structure": "a calculated one from the Open Quantum Materials Database"}, "values": {"host_band_gap_eV": 0.82, "stable_charges": [1, 0], "transition_levels": [{"charges": "+1/0", "above_valence_band_eV": 0.81, "below_conduction_band_eV": 0.0, "kind": "shallow donor"}], "formation_energy_with_fermi_level_at_valence_band_top_eV": {"+1": 0.88, "0": 1.69, "-1": 2.65}, "formation_energy_with_fermi_level_in_mid_gap_eV": 1.29, "growth_for_these_energies": {"favours_the_defect": "most", "chemical_potentials_from_elements_at_0_K_eV": {"H": -0.71}, "in_equilibrium_with": ["H₂ gas at 1000 K and 1 bar"]}}, "ground_state": {"method": "r²SCAN+rVV10", "program": "our DFT code", "energy_above_hull_meV_per_atom": 2, "magnetic_order": "none"}, "notes_on_the_results": {"notes": ["Aligned by the mean electrostatic potential, HSE06's valence-band top lies 0.17 eV below r²SCAN+rVV10's, and its conduction-band bottom 0.20 eV above r²SCAN+rVV10's, whose gap is 0.44 eV with the supercell's settings. Unless it is said below, a deep level stays put while those edges move, so its depth changes by that edge's shift.", "The level (+1/0) is shallow: no deeper state of its electron was found by a search that began in PBEsol, and a hydrogen-like model with a calculated band mass of 0.07 free-electron masses binds it by under 0.01 eV. No negative state was found to be stable in the gap (though the crossing (+1/−1) lies only 0.07 eV inside the conduction band).", "At a charge of +1, it has 1 P at 1.43 Å.", "At a charge of −1 it or the atoms near it can rearrange, but the best such structure that was found misses being stable by 0.14 eV where it comes nearest: it has 1 Ge at 1.58 Å, and one Ge atom has moved 0.8 Å towards it.", "The remaining notes are on the crystal's structure and ground state.", "In r²SCAN+rVV10, a gap as narrow as this crystal's is often half the real one, or less."]}, "run_times": {"this_property": ["Our DFT code, r²SCAN single point, 2 runs (8 atoms): 12 s (48 k-points) and 16 s (200 k-points) on 4 vCPUs (Intel Xeon 6975P-C).", "Our DFT code, r²SCAN single point with band energies, 3 runs (8 atoms): from 11 s (135 k-points, bands at 5 k-points) to 31 s (135 k-points, bands at 172 k-points) on 4 vCPUs, summing to 60 s.", "Our DFT code, HSE06 single point with band energies (8 atoms, 75 k-points, bands at 2 k-points): 69 s on 16 vCPUs (AMD EPYC).", "Our DFT code, r²SCAN DFPT permittivity and Born charges with their ground state (8 atoms, 50 k-points): 1.9 min on 16 vCPUs (AMD EPYC).", "Our DFT code, r²SCAN DFPT Γ-point phonons with their ground state (8 atoms, 50 k-points): 13 min on 16 vCPUs (AMD EPYC).", "pydefect, finite-size charge corrections, 12 runs: 2 s each on 4 vCPUs (Intel Xeon), summing to 24 s.", "Its runs, timed or not, include those on the perfect crystal, and any on an element, but not those behind its hull of competing phases."]}}